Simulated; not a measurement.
{"formula": "CaRu2Sb2", "space_group": "I4/mmm", "property": "plasma frequency and Fermi velocity", "method": {"name": "r²SCAN", "program": "The DFT code and BoltzTraP2 26.3.1", "known_error": "In our tests on 28 metals, its plasma frequencies missed the measured ones by 13% in the median and were mostly too high, most of all in the magnets Fe and FeSn, at 1.7 and 2.6 times the measured."}, "notes": ["BoltzTraP2 interpolated the bands from 180 irreducible k-points. The sums over the Fermi surface are at 300 K, without spin–orbit coupling. The plasma frequency is Drude's, unscreened. All electrons are taken to have one mean free path λ, which isn't calculated. Correlations that make electrons heavier are left out."], "structure": {"cell": {"a": 4.422, "c": 11.102}, "sites": [["Ca", "2a", 0, 0, 0], ["Ru", "4d", 0, 0.5, 0.25], ["Sb", "4e", 0, 0, 0.3668]], "relaxed_in": "r²SCAN", "starting_structure": "a calculated one from the Alexandria database"}, "values": {"plasma_frequency_eV": 3.65, "rms_fermi_velocity_1e5_m_per_s": 5.84, "resistivity_times_mean_free_path_1e-16_ohm_m2": 21.9, "lowest_plasma_frequency_eV": 3.23, "highest_plasma_frequency_eV": 4.37, "resistivity_times_mean_free_path_along_best_axis_1e-16_ohm_m2": 16.3, "resistivity_times_mean_free_path_along_worst_axis_1e-16_ohm_m2": 26.5}, "ground_state": {"method": "r²SCAN", "program": "dft", "energy_above_hull_meV_per_atom": 80, "magnetic_order": "none"}, "notes_on_the_results": {"notes": ["The plasma frequency is 3.23 eV in the ab plane and 4.37 along c, with a root mean square of 3.65. On their own k-mesh, these sums have 0.32 states per eV and atom at the Fermi level.", "The resistivity times λ is 26.5 × 10⁻¹⁶ Ω m² in the ab plane and 16.3 along c, with a harmonic mean of 21.9."]}, "run_times": {"this_property": ["r²SCAN single point with band energies, 3 runs (5 atoms, 400 k-points): from 10 s (bands at 180 k-points) to 26 s (bands at 320 k-points) on 4 vCPUs (AMD EPYC), summing to 47 s.", "BoltzTraP2, band interpolation and Boltzmann transport, 2 runs (5 atoms, 4 bands): 5 s (89 irreducible k-points) and 6 s (180 irreducible k-points) on 4 vCPUs (AMD EPYC).", "Together these used 3.9 vCPU-minutes."]}}